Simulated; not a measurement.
{"formula": "Sc4RhIn", "space_group": "F-43m", "property": "magnetic ground state among collinear orders", "method": {"name": "r²SCAN", "program": "dft", "known_error": "On metals with no moment on V to Ni or in an f shell in our tests, it told rightly whether a magnet has a net moment or is an antiferromagnet in 4 of 7, gave moments to 7 of 18 that have no magnetic order, and made weak magnets' moments several times too large. Its competing phases and elements may have used any of our builds. Put on one zero, their energies agreed within 0.13 meV per atom in nine of ten, but about one magnetic run in fifty ended in another state."}, "notes": ["The moments are spins alone, and a site's is that within a sphere whose radius is about 0.4 of its atom's shortest bond.", "A label such as Sc1 counts that element's sites, in the structure's order.", "The polarisation is averaged over about 0.1 eV."], "caution": "Some of these results are doubtful; see the notes after them.", "values": {"magnetic_order": "ferromagnetic", "kind_of_order_is_decided_in_this_method": false, "net_moment_μB_per_formula_unit": 0.42, "magnetisation_T": 0.038, "site_moments_μB": {"Sc1": 0.06, "Sc2": 0.06}, "spin_polarisation_at_fermi_level_percent": 33, "list_of_orders": [{"order": "parallel spins", "energy_meV_per_magnetic_atom": 0}, {"order": "no moments", "energy_meV_per_magnetic_atom": 4.1}]}, "structure": {"cell": {"a": 12.78}, "sites": [["Sc", "16e", 0.1005, 0.1005, 0.1005], ["Sc", "24f", 0.3097, 0, 0], ["Sc", "24g", 0.5589, 0.25, 0.25], ["Rh", "16e", 0.8919, 0.8919, 0.8919], ["In", "16e", 0.3352, 0.3352, 0.3352]], "relaxed_in": "r²SCAN", "starting_structure": "a calculated one from the Alexandria database"}, "ground_state": {"method": "r²SCAN", "program": "dft", "energy_above_hull_meV_per_atom": 21}, "notes_on_the_results": {"notes": ["By their coarse meshes of k-points, the list's energies can be several meV off.", "The magnetic order is undecided, since a rougher run with opposed spins, which are slight within the atomic spheres, ended near or below parallel spins and wasn't followed up. The values are for the lowest of the other states. DFT often gives a metal weak moments that the real one lacks, so this one's may not be real.", "No state is clearly lower than this one, of those found from eight collinear starts. The list's distances and energies, per magnetic atom, are from rougher runs with fewer k-points, on the structure relaxed from parallel spins. With the full k-points, and relaxed only where that promised a gain, the best other state lies 4.2 meV per magnetic atom higher. One rougher run, whose opposed spins are slight within the atomic spheres, ended 2.7 meV per magnetic atom above parallel spins, and isn't counted among the other states. So parallel spins may lead by less or not at all. The atoms that count as magnetic here are 5/8 of the Sc."]}}